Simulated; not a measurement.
{"formula": "Li2TlInTe4", "space_group": "I-4", "property": "relaxed structure and formation energy", "method": {"name": "r²SCAN+rVV10", "program": "dft"}, "notes": ["A learned potential took the relaxation's first steps, and DFT finished it. No distortion of lower symmetry was looked for, except any that an order of spins or orbitals brings, so the crystal may be unstable against one.", "The values with spin–orbit coupling rest on a further run, with no atom moved. All the others leave it out.", "The hull is built from a list of measured and predicted phases of these elements, in the same method. Most of those were relaxed by a learned potential and then loosely by DFT, which in a few left the potential's cell as it was.", "Without spin–orbit coupling, which lowers free atoms of Tl, Pb, Bi and Po, the cohesive energy is too high.", "A label such as Li1 counts that element's sites, in the structure's order.", "The formation energy is relative to bcc Li, hcp Tl, fcc In and trigonal Te.", "Our list of phases has no other structure of this formula, so none was compared.", "The gap in r²SCAN+rVV10 is typically 20 to 30% too narrow, by our tests.", "With spin–orbit coupling a gap in r²SCAN+rVV10 is usually too narrow, so it needn't be nearer the real one than the gap without."], "structure": {"cell": {"a": 6.456, "c": 12.732}, "sites": [["Li", "2a", 0, 0, 0], ["Li", "2c", 0, 0.5, 0.25], ["Tl", "2b", 0, 0, 0.5], ["In", "2d", 0, 0.5, 0.75], ["Te", "8g", 0.2376, 0.2451, 0.1272]], "relaxed_in": "r²SCAN+rVV10", "before_relaxation": {"source": "a calculated one from the Open Quantum Materials Database", "space_group": "I-4", "cell": {"a": 6.489, "c": 12.976}, "sites": [["Li", "2a", 0, 0, 0], ["Li", "2c", 0, 0.5, 0.25], ["Tl", "2b", 0, 0, 0.5], ["In", "2d", 0, 0.5, 0.75], ["Te", "8g", 0.234, 0.2446, 0.1273]]}}, "values": {"formation_energy_eV_per_atom": -0.63, "energy_above_hull_meV_per_atom": 49, "cohesive_energy_eV_per_atom": 2.91, "band_gap_eV": 1.24, "gap_is_direct": false, "least_direct_gap_eV": 1.31, "density_g_per_cm3": 5.28, "volume_Å3_per_atom": 33.16, "magnetic_order": "none", "formation_energy_with_spin_orbit_eV_per_atom": -0.628, "band_gap_with_spin_orbit_eV": 1.01, "least_direct_gap_with_spin_orbit_eV": 1.06, "dimensions_of_bonding": 3, "is_polar": false, "nearest_neighbours_Å": {"Li–Te": 2.74, "In–Te": 2.8, "Tl–Te": 2.86}, "neighbours": {"Li1": "4 Te at 2.74 Å [LiTe₄ tetrahedron]", "Li2": "4 Te at 2.74 Å [LiTe₄ tetrahedron]", "Tl": "4 Te at 2.86 Å [TlTe₄ tetrahedron]", "In": "4 Te at 2.80 Å [InTe₄ tetrahedron]", "Te": "2 Li at 2.74 Å, 1 In at 2.80 Å and 1 Tl at 2.86 Å"}, "lowest_mixture_of_other_formulas": [{"formula": "TlInTe2", "space_group": "I4/mcm", "share_of_atoms": 0.5, "formation_energy_eV_per_atom": -0.476, "structure_is_from": "the Materials Project"}, {"formula": "Li2Te", "space_group": "Fm-3m", "share_of_atoms": 0.375, "formation_energy_eV_per_atom": -1.178, "structure_is_from": "the Materials Project"}, {"formula": "Te", "share_of_atoms": 0.125}], "energy_above_that_mixture_meV_per_atom": 49}, "notes_on_the_results": {"notes": ["Through its 4 Te, each Li shares corners with 4 Li (Li–Te–Li 112°), 4 Tl and 4 In. Through its 4 Te, Tl shares corners with 8 Li and 4 In. Through its 4 Te, In shares corners with 8 Li and 4 Tl.", "No moments survive from a start with parallel spins.", "The band gap is indirect, from Γ to the zone-boundary point k = (0.5, 0.5, 0). The least direct gap lies at Γ. Here k is in the reciprocal axes of the conventional cell."], "on_the_method": {"known_error": "On compounds with a large volume per atom in our tests, it missed measured formation enthalpies by 0.06 eV per atom and volumes by 1.7% on average. Its competing phases and elements may have used any of our builds. Put on one zero, their energies agreed within 0.13 meV per atom in nine of ten, but about one magnetic run in fifty ended in another state."}}, "run_times": {"relaxation_and_ground_state": ["The learned potential PET-MAD, first guess at the structure, which DFT may not use (8 atoms): 9 s on 4 vCPUs (AMD EPYC).", "r²SCAN+rVV10 single point, 3 runs (8 atoms): from 9 s (3×3×3 k-mesh) to 16 s (128 k-points) on 4 vCPUs (Intel Xeon), summing to 40 s.", "r²SCAN+rVV10 relaxation (8 atoms, 32 k-points, 4 steps): 15 s on 4 vCPUs (Intel Xeon).", "r²SCAN+rVV10 single point with band energies, 2 runs (8 atoms, 32 k-points): 18 s (bands at 16 k-points) and 22 s (bands at 49 k-points) on 4 vCPUs (Intel Xeon).", "r²SCAN+rVV10+SOC single point with band energies, 2 runs (8 atoms, 3×3×3 k-mesh): 10 s (bands at 8 k-points) and 14 s (with a search for the band edges over many further k-points) on 16 vCPUs (Intel Xeon).", "Together these used 13 vCPU-minutes."]}}